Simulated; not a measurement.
{"formula": "Cd3GeBr8", "space_group": "R-3m", "property": "orbital make-up of the electronic states", "method": {"name": "r²SCAN+rVV10, with Löwdin's projections of the states", "program": "our DFT code", "known_error": "In our tests on 61 crystals, our DFT code and VASP agreed within 0.05 eV on a centre and 1 point on a share nine times in ten, but another choice of orbitals often changes a share by 10 to 60% of itself, and typically moves a centre by 0.1 eV, or by 0.3 for an early metal's d and 0.7 for a metal's p."}, "notes": ["Our DFT code projects the states on free atoms' orbitals, made orthogonal by Löwdin's method, and our own script averages over energy, so counts and shares are approximate.", "A shell's centre is the mean energy of the middle 80% of its filled states, over all its element's atoms, and its marks are the means around their 10% and 90% points. Its count includes its share of the bonds, so a formally empty shell has one too.", "In our tests against measurement (in arXiv:1505.05245 and arXiv:2007.11150), r²SCAN put the d states of Zn and Cd 1.6 to 3.2 eV too high.", "Energies are from the valence-band top, and states are counted down to −17 eV. A shell may have gaps between its marks, so its centre is a mean and needn't be a level. Weight in a distant band can pull a mark far out, and the centre too.", "The shares of the highest filled and the lowest empty state are means over any states that are degenerate with them. Those within 0.3 eV can differ, since a flatter band nearby can outweigh that state.", "These states are calculated without spin–orbit coupling, which would split Br 4p.", "The remaining notes are on the crystal's structure and ground state.", "The gap of a halide in r²SCAN+rVV10 is typically 25 to 35% too narrow, by our tests."], "caution": "Some of these results are doubtful; see the notes after them.", "values": {"filled_shells": {"Cd 4d": {"electrons_per_atom": 10.0, "centre_eV": -7.88, "lower_mark_eV": -8.0, "upper_mark_eV": -7.7}, "Ge 4s": {"electrons_per_atom": 2.0, "centre_eV": -6.02, "lower_mark_eV": -9.0, "upper_mark_eV": -0.1}, "Ge 4p": {"electrons_per_atom": 1.7, "centre_eV": null, "lower_mark_eV": null, "upper_mark_eV": -2.3}, "Br 4p": {"electrons_per_atom": 5.5, "centre_eV": -2.29, "lower_mark_eV": -4.2, "upper_mark_eV": -1.1}}, "shares_within_0.3_eV_of_the_valence_band_top_percent": {"Br 4p": 75, "Ge 4s": 24, "the rest": 1}, "shares_within_0.3_eV_of_the_conduction_band_bottom_percent": {"Br 4p": 23, "the rest": 76}, "shares_of_the_highest_filled_state_percent": {"Br 4p": 75, "Ge 4s": 24, "the rest": 1}, "shares_of_the_lowest_empty_state_percent": {"Br 4p": 21, "the rest": 79}}, "structure": {"cell": {"a": 7.976, "c": 18.921}, "sites": [["Cd", "9d", 0.5, 0, 0.5], ["Ge", "3b", 0, 0, 0.5], ["Br", "6c", 0, 0, 0.2492], ["Br", "18h", 0.1651, 0.8349, 0.0831]], "relaxed_in": "r²SCAN+rVV10", "starting_structure": "a calculated one from the Alexandria database"}, "ground_state": {"method": "r²SCAN+rVV10", "program": "our DFT code", "energy_above_hull_meV_per_atom": 8, "magnetic_order": "none"}, "notes_on_the_results": {"notes": ["Part of Ge 4p lies far down, among the s bands, which pull its lower mark down to −14.4 eV, and can pull its centre too, which comes out at −4.40 eV, so neither is given as a value.", "The rest of the states lies in shells that aren't named, such as most elements' outer s, or in no orbital, as between the atoms. At the conduction-band bottom it is so large that the named shells are a poor description. Most metals' empty p shells aren't projected on, so their neighbours' counts and shares take in part of that weight.", "The remaining notes are on the crystal's structure and ground state.", "The crystal's relaxation began in space group C2/m with 12 atoms in the primitive cell, and ended within 0.03 Å of the higher symmetry of space group R-3m."]}, "run_times": {"this_property": ["Our DFT code, r²SCAN+rVV10 single point with density of states (12 atoms, 4×4×4 k-mesh, 9×9×9 k-mesh for the density of states): 59 s on 16 vCPUs (Intel Xeon)."]}}